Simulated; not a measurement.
{"formula": "ZrCl3", "space_group": "P6_3/mcm", "property": "relaxed structure and ground state", "method": {"name": "rev-vdW-DF2", "program": "VASP 6.6.1", "in_general": "The crystal is relaxed with density functional theory in VASP, a plane-wave PAW code, using rev-vdW-DF2, a nonlocal van der Waals functional, with spin. DFT starts from a learned potential's guess (PET-MAD or PET-OMat) where that lies near the starting structure, and from the starting structure too where the guess goes far. A few collinear magnetic orders are tried wherever a moment survives, and the relaxation keeps the starting symmetry unless such an order lowers it. All this is at 0 K, for perfectly ordered crystals, without zero-point energy, spin–orbit coupling or a Hubbard U. VASP gives the energies, forces and stresses, and our own optimiser moves the atoms and the cell, with the stress corrected for the finite cutoff.", "caveats": ["This is the usual hexagonal ZrCl₃. We have no sound measured structure of a monoclinic one."]}, "structure": {"cell": {"a": 6.357, "c": 6.031}, "sites": [["Zr", "2b", 0, 0, 0], ["Cl", "6g", 0.323, 0, 0.25]], "relaxed_in": "rev-vdW-DF2", "starting_structure": "a calculated one from the Materials Project", "before_relaxation": {"space_group": "P6_3/mcm", "cell": {"a": 6.536, "c": 6.049}, "sites": [["Zr", "2b", 0, 0, 0], ["Cl", "6g", 0.3141, 0, 0.25]]}}, "values": {"volume_Å3_per_atom": 26.38, "density_g_per_cm3": 3.11, "formation_energy_eV_per_atom": -1.939, "band_gap_eV": 0.0, "magnetic_order": "none"}, "notes_on_the_results": {"notes": ["Relaxed ZrCl₃: space group P6_3/mcm, 8 atoms in the primitive cell, 26.38 Å³ per atom, 3.11 g/cm³", "Neighbours: Zr has 6 Cl at 2.55 Å and 2 Zr at 3.02 Å [ZrCl₆ octahedron]. Cl has 2 Zr at 2.55 Å (73° apart).", "The strongest bonds, judged by their lengths, form chains, and the shortest contact between those is Cl–Cl at 3.73 Å.", "Formation energy: −1.939 eV per atom, from hcp Zr (space group P6_3/mmc) and Cl₂ molecules.", "Magnetism: no moments. No lower state came from starting with parallel or opposed spins.", "Band gap (rev-vdW-DF2): none, so it is a metal. The density of states at the Fermi level, averaged over about 0.1 eV, is 0.36 per eV per atom."]}, "run_times": {"this_calculation": ["VASP, rev-vdW-DF2 single point, 6 runs (8 atoms): from 23 s (3×3×3 k-mesh, spin-polarised, light settings) to 61 s (6×6×6 k-mesh) on 16 vCPUs, summing to 3.8 min.", "VASP, rev-vdW-DF2 single point, 4 runs (16 atoms, spin-polarised, light settings): from 66 s (48 k-points) to 1.8 min (40 k-points) on 32 vCPUs (AMD EPYC), summing to 6.0 min.", "The learned potential PET-OMat, finite-difference Hessian to precondition DFT's relaxation, 3 runs (8 atoms): 7 to 10 s each on 4 vCPUs (AMD EPYC), summing to 25 s.", "VASP, rev-vdW-DF2 relaxation, 3 runs (8 atoms): from 1.8 min (5×5×5 k-mesh, 3 steps) to 7.0 min (4×4×4 k-mesh, 5 steps) on 16 vCPUs (AMD EPYC), summing to 12 min.", "VASP, rev-vdW-DF2 single point with band energies (8 atoms, 5×5×5 k-mesh, bands at 299 k-points): 2.9 min on 16 vCPUs (AMD EPYC).", "Together these used 8.3 vCPU-hours."]}}